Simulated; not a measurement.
{"formula": "NaGeOsO5", "space_group": "C2/c", "property": "refractive index and optical absorption", "method": {"name": "r²SCAN by independent particles, moved to HSE06's gap, without excitons, local fields, phonons or spin–orbit coupling", "program": "dft", "known_error": "We have no test on magnets, and in our tests on 54 other crystals with direct gaps over 1.2 eV, it missed the refractive index measured below the gap by 3% on average."}, "notes": ["Spin–orbit coupling, which is left out, may change the gap and this spectrum.", "The onsets share the error of HSE06's gap. In our one test on a magnet of a 4d or 5d metal HSE06's gap was about 2 eV wider than the measured one, and in 44 magnetic insulators of 3d metals it missed by 0.7 eV on average.", "The remaining notes are on the crystal's structure and ground state.", "With spin–orbit coupling a gap in r²SCAN is usually too narrow, so it needn't be nearer the real one than the gap without.", "The magnetic orders were compared without spin–orbit coupling, which is strong on Os, and can change which is lowest.", "r²SCAN can choose the wrong magnetic order, or give one to a crystal that really has none."], "caution": "Some of these results are doubtful; see the notes after them.", "values": {"refractive_index_at_long_wavelengths": 2.39, "electronic_permittivity": 5.72, "refractive_index_at_589_nm": 2.88, "refractive_index_at_589_nm_by_polarisation": {"perpendicular to the bc plane": 2.24, "along b": 2.27, "along c": 3.83}, "birefringence_at_long_wavelengths": 0.788, "birefringence_at_589_nm": 1.583, "abbe_number": null, "onset_of_direct_absorption_at_1_per_μm_eV": 2.39, "onset_above_band_gap_eV": 0.07, "onset_of_direct_absorption_at_10_per_μm_eV": 2.43, "direct_absorption_at_589_nm_per_μm": 0, "efficiency_of_an_ideal_solar_cell_0.5_μm_thick_by_direct_absorption_percent": 14.2}, "structure": {"cell": {"a": 6.694, "b": 8.849, "c": 7.222, "beta": 114.99}, "sites": [["Na", "4e", 0, 0.3298, 0.25], ["Ge", "4e", 0, 0.6879, 0.25], ["Os", "4a", 0, 0, 0], ["O", "4e", 0, 0.0616, 0.25], ["O", "8f", 0.109, 0.2035, 0.6109], ["O", "8f", 0.1939, 0.4358, 0.9231]], "relaxed_in": "r²SCAN", "starting_structure": "a calculated one from the Alexandria database"}, "ground_state": {"method": "r²SCAN", "program": "dft", "energy_above_hull_meV_per_atom": 0, "magnetic_order": "antiferromagnetic"}, "notes_on_the_results": {"notes": ["Every transition is moved up by 1.24 eV, which makes the least direct gap 2.37 eV, as in HSE06. The band gap in HSE06 is 2.33 eV, and without phonons nothing is absorbed between the two.", "The transition across r²SCAN's least direct gap is forbidden or nearly so: its Kane energy 2|p|²/m is under 0.01 eV. The first transition at that point whose mean Kane energy is 1 eV or more lies 0.45 eV higher. But absorption is strong just above that gap, so the transition across the least direct gap doesn't describe the edge.", "Some polarisation reaches 1 per μm at 2.38 eV, and at 2.57 eV all of them do, a spread of 0.19 eV. The first polarisation lies along c and the last along b, 90° apart.", "Up to 9 eV, the mean ε₂, smoothed by 0.1 eV, has peaks of 12 at 2.9 eV, 5.5 at 5.1 eV and 3.7 at 8.4 eV.", "The mean index rises by 0.4798 from 656 to 486 nm, for an Abbe number of 3.9, which doesn't count, since the crystal absorbs at or near those wavelengths.", "Sunlight (AM1.5G) offers 8.6 mA/cm² above the band gap of 2.33 eV, of which a film 500 nm thick on a mirror, with no reflection at its front, absorbs 7.6. With only the radiative loss of a perfect absorber with that gap, a film's efficiency would be 14.2%. That is as uncertain as the absorption near the edge.", "The shift exceeds the gap that it corrects, so the strength of the absorption near the edge is uncertain. Where that absorption is strong, the index is uncertain too, even at long wavelengths. In a magnet one shift for all transitions is crude, and those within an ion's own shell, which colour many such crystals, are missing. If p, d or f levels of Os form a band edge, spin–orbit coupling mixes them, which can brighten a weak or forbidden transition, though not one that parity forbids, and can shrink the spread between polarisations.", "The remaining notes are on the crystal's structure and ground state.", "The ground state's band edges weren't searched for again with spin–orbit coupling, so its gap with that may be too wide.", "Without a U, the gap in r²SCAN of a compound with moments on an open d shell can be several times too narrow."]}, "run_times": {"this_property": ["HSE06 single point with band energies (32 atoms, 3×3×3 k-mesh, bands at 7 k-points, spin-polarised): 88 s on 16 vCPUs (Intel Xeon).", "r²SCAN single point with independent-particle optics (32 atoms, 120 k-points, 60-point k-mesh for the optics, 246 bands, k·p interpolation between the k-points, spin-polarised): 48 s on 16 vCPUs (AMD EPYC).", "r²SCAN single point with independent-particle optics (32 atoms, 120 k-points, 1 k-point for the optics, 60 empty bands, spin-polarised): 32 s on 16 vCPUs (AMD EPYC).", "Together these used 45 vCPU-minutes."]}}